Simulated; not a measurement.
{"formula": "Rb3Ac2NpS6", "space_group": "C2/m", "property": "altermagnetism and spin splitting", "method": {"name": "r²SCAN+rVV10", "program": "dft", "known_error": "Its classing of a given order agreed with a second analysis for all 137 antiferromagnets in our tests, so it is as sure as the calculated order and structure."}, "notes": ["These values belong to the calculated collinear order, which may well not be the real one, and another order would have others.", "The values leave out spin–orbit coupling.", "The remaining notes are on the crystal's structure and ground state.", "A partly filled 5f shell has several states in r²SCAN, and a calculation can end in one that is up to 0.1 eV per atom above the lowest, with another gap and another ranking of the magnetic orders.", "The moments on neptunium are the spins alone, without the orbital moment, which opposes the spin and is usually as large or larger. The real moments on neptunium, and their order, may be quite different, or they may vanish.", "r²SCAN puts the filled 5f levels of neptunium too high and the empty ones too low, so the real gap may be much wider than r²SCAN's.", "With spin–orbit coupling a gap in r²SCAN+rVV10 is usually too narrow, so it needn't be nearer the real one than the gap without.", "r²SCAN+rVV10 can choose the wrong magnetic order, or give one to a crystal that really has none."], "structure": {"cell": {"a": 7.538, "b": 13.056, "c": 8.016, "beta": 108.29}, "sites": [["Rb", "2a", 0, 0, 0], ["Rb", "4g", 0, 0.3323, 0], ["Ac", "4h", 0, 0.1666, 0.5], ["Np", "2d", 0, 0.5, 0.5], ["S", "4i", 0.2477, 0, 0.7033], ["S", "8j", 0.2279, 0.3399, 0.7033]], "relaxed_in": "r²SCAN+rVV10", "starting_structure": "a calculated one from the Alexandria database"}, "values": {"is_altermagnet": false, "largest_spin_moment_within_a_sphere_μB": 3.68}, "ground_state": {"method": "r²SCAN+rVV10", "program": "dft", "energy_above_hull_meV_per_atom": 6, "magnetic_order": "antiferromagnetic"}, "notes_on_the_results": {"notes": ["In the calculated order, spins are opposed in 2/3 of the Np–Np pairs at 7.54 Å and in all at 8.02 Å. The real crystal's pattern can be another.", "It isn't an altermagnet, since a translation takes one spin's atoms to the other's, which makes the two spins' bands the same at every k-point. None of the orders that were searched is one.", "The remaining notes are on the crystal's structure and ground state.", "The spins lie 7.5 Å or more apart and hardly couple, so they would be paramagnetic at all but the lowest temperatures."]}}